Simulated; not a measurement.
{"formula": "Ba3Ca2Si2N6", "space_group": "C2/c", "property": "Seebeck coefficient against doping and temperature", "of": {"carriers": "electrons"}, "method": {"name": "Boltzmann equation at a constant relaxation time, on r²SCAN's bands with spin–orbit coupling", "program": "The DFT code and BoltzTraP2 26.3.1", "known_error": "In our only tests with gaps over 1 eV in r²SCAN, on three oxides and TiCoSb, whose gaps reach 2.2 eV, it fell short of all 14 measured coefficients, typically by a third. Our checks add no k-points between the lines that a note describes, so a value can occasionally be off by several times what they show, above all where many bands cross near an edge, as in a supercell."}, "notes": ["Each mass is that of one parabolic band with as many electrons and the same conductivity or Seebeck coefficient.", "The values without an axis are for grains of all orientations side by side. In so low a symmetry the axes are the conductivity's principal ones, which are found anew at each doping and temperature.", "While one sign of carrier conducts, the coefficient depends on how the relaxation time changes with energy, and not on its length. The second set of values has scattering in proportion to the density of states, which in doped crystals missed measurements by more, nearly always falling short, and sometimes had the wrong sign.", "The highest power factor is sought among the dopings of 10¹⁷ to 10²¹ per cm³ that give the coefficient the carriers' own sign, and leave the Fermi level within 0.5 eV of the gap.", "Doping only moves the Fermi level in the static crystal's bands, which is crude at 10²¹ per cm³. Phonon drag and polarons are left out, and whether the crystal can be so doped or so heated isn't calculated.", "The remaining notes are on the crystal's structure and ground state.", "The gap in r²SCAN is typically 20 to 30% too narrow, by our tests."], "structure": {"cell": {"a": 10.06, "b": 6.833, "c": 13.288, "beta": 101.51}, "sites": [["Ba", "4e", 0, 0.0964, 0.25], ["Ba", "8f", 0.0599, 0.2373, 0.9923], ["Ca", "8f", 0.152, 0.4406, 0.7174], ["Si", "8f", 0.221, 0.3511, 0.4205], ["N", "8f", 0.0637, 0.4535, 0.3707], ["N", "8f", 0.1671, 0.1036, 0.6613], ["N", "8f", 0.2126, 0.0908, 0.4461]], "relaxed_in": "r²SCAN", "starting_structure": "a calculated one from the Materials Project"}, "values": {"net_doping_per_cm3": [1e+18, 1e+19, 1e+20, 1e+21], "seebeck_coefficient_microvolt_per_K": {"300 K": [-428, -236, -85, -24], "600 K": [-525, -329, -152, -50], "900 K": [-586, -389, -204, -75]}, "seebeck_coefficient_with_scattering_by_density_of_states_microvolt_per_K": {"300 K": [-374, -185, -44, 7], "600 K": [-462, -267, -93, 13], "900 K": [-516, -319, -134, 5]}, "seebeck_coefficient_by_axis_microvolt_per_K": {"best conducting": {"300 K": [-430, -238, -88, -27], "600 K": [-530, -334, -157, -58], "900 K": [-592, -395, -210, -85]}, "second": {"300 K": [-428, -236, -85, null], "600 K": [-524, -328, -150, -36], "900 K": [-583, -386, -199, -60]}, "third": {"300 K": [-421, -229, -78, -30], "600 K": [-516, -320, -145, -52], "900 K": [-579, -383, -199, -77]}}, "conductivity_over_relaxation_time_1e18_per_ohm_m_s": {"300 K": [0.045, 0.45, 3.9, 22], "600 K": [0.04, 0.39, 3.6, 21], "900 K": [0.034, 0.34, 3.1, 19]}, "conductivity_over_relaxation_time_by_axis_1e18_per_ohm_m_s": {"best conducting": {"300 K": [0.058, 0.57, 5.2, 33], "600 K": [0.052, 0.52, 4.8, 31], "900 K": [0.046, 0.45, 4.3, 28]}, "second": {"300 K": [0.05, 0.49, 4.3, null], "600 K": [0.044, 0.43, 3.9, 20], "900 K": [0.037, 0.37, 3.4, 18]}, "third": {"300 K": [0.029, 0.28, 2.3, 13], "600 K": [0.024, 0.23, 2.0, 12], "900 K": [0.02, 0.19, 1.8, 11]}}, "undoped_seebeck_coefficient_microvolt_per_K": {"900 K": -751}, "undoped_seebeck_coefficient_with_scattering_by_density_of_states_microvolt_per_K": {"900 K": -1074}, "undoped_seebeck_coefficient_by_axis_microvolt_per_K": {"best conducting": {"900 K": -674}, "second": {"900 K": -777}, "third": {"900 K": -900}}, "undoped_conductivity_over_relaxation_time_1e18_per_ohm_m_s": {"900 K": 2.8e-05}, "undoped_conductivity_over_relaxation_time_by_axis_1e18_per_ohm_m_s": {"best conducting": {"900 K": 3.9e-05}, "second": {"900 K": 3e-05}, "third": {"900 K": 1.5e-05}}, "undoped_carriers_of_each_sign_per_cm3": {"900 K": 680000000000000.0}, "fermi_level_above_the_conduction_band_bottom_eV": {"300 K": [-0.06, 0.0, 0.11, 0.41], "600 K": [-0.19, -0.06, 0.09, 0.39], "900 K": [-0.34, -0.16, 0.04, 0.35]}, "conductivity_mass_in_electron_masses": {"300 K": [0.62, 0.63, 0.72, 1.3], "600 K": [0.71, 0.71, 0.78, 1.3], "900 K": [0.83, 0.83, 0.9, 1.5]}, "seebeck_mass_in_electron_masses": {"300 K": [0.6, 0.6, 0.64, 0.79], "600 K": [0.64, 0.64, 0.67, 0.84], "900 K": [0.69, 0.69, 0.71, 0.87]}, "highest_power_factor_over_relaxation_time_1e10_W_per_m_K2_s": {"300 K": 3.1, "600 K": 8.4, "900 K": 14}, "doping_at_that_power_factor_per_cm3": {"300 K": 4e+19, "600 K": 1e+20, "900 K": 2e+20}, "seebeck_coefficient_at_that_power_factor_microvolt_per_K": {"300 K": -133, "600 K": -140, "900 K": -146}, "gap_of_these_bands_eV": 1.99}, "ground_state": {"method": "r²SCAN", "program": "dft", "energy_above_hull_meV_per_atom": 0, "magnetic_order": "none"}, "notes_on_the_results": {"notes": ["The bands have a gap of 1.99 eV, against a gap of 1.98 eV without spin–orbit coupling.", "The sums count the calculated bands' states within 1.2 eV of the band edges, with BoltzTraP2's limit on the Fermi function's argument (fd._FD_XMAX) set to 60. For the second set, our script finds the mean squared velocity at each energy in bins of 0.005 meV, on up to eight randomly shifted k-meshes.", "BoltzTraP2 interpolated the bands from 949 k-points that symmetry leaves distinct, and misses further points near the edges by about 1 meV. The crystal's lattice planes lie up to 13.0 Å apart, so each k-point near a band edge was put on a line of 16 across the zone, at right angles to those planes. As a check, the sums were repeated with lines of half as many, and with a Fourier series that is smoother from one line to the next, each time with other random shifts. That changes the given tables of Seebeck coefficients and conductivities by 4% or less, with a coefficient's size taken as at least 86 μV/K and at most 500. Any that it changes by over 5%, or doesn't give, is null, as is an axis's coefficient wherever its conductivity is. So is any mass or power factor that rests on one, or itself changes by over 10%, or whose best doping isn't settled.", "The undoped values hang on the gap, and the coefficient above all on the assumption that electrons and holes have the same relaxation time. At 900 K they hold only for a perfect crystal, since a real one's defects can outnumber so few carriers. At 300 and 600 K so few carriers cross the gap that they aren't given."]}, "run_times": {"this_property": ["r²SCAN+SOC single point with band energies, 8 runs (26 atoms, 24 k-points): from 25 s (bands at 5 k-points) to 13 min (bands at 176 k-points) on 16 vCPUs, summing to 36 min.", "BoltzTraP2, band interpolation and Boltzmann transport, 3 runs (26 atoms, 20 bands): from 22 s (481 irreducible k-points) to 32 s (949 irreducible k-points) on 4 vCPUs (Intel Xeon), summing to 83 s.", "Together these used 9.8 vCPU-hours."]}}